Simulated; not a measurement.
{"formula": "Ba2ZnS3", "space_group": "Pnma", "property": "phonon spectrum", "method": {"name": "harmonic phonons by finite displacements in r²SCAN+rVV10", "program": "The DFT code for the forces and phonopy 4.13 for the interpolation, with our own scripts for the force constants and sums", "known_error": "In our tests of r²SCAN on insulators without moments, the highest optical frequency at Γ, without any longitudinal shift, was typically 1.3% from the measured one (91 crystals) and the entropy at 298 K 1.2% (62), with nine in ten within about 6 and 4%, but one soft polar mode was 30% too low."}, "notes": ["The force constants are from frozen waves at 8 distinct wavevectors, on a superlattice that is at least 8 Å across.", "The LO–TO splitting is from Born charges and ε∞ found by perturbation theory with r²SCAN.", "The optical frequencies at Γ are without the shift of the longitudinal modes.", "On a superlattice under 10 Å across the displacements may be off by 5% or more, since it has few of the long waves on which they rest.", "The sums over the modes are given whether or not the crystal survives to each temperature, and leave out anharmonicity and thermal expansion.", "An instability between the calculated wavevectors could be missed, as could a weak one to a uniform strain.", "The Debye temperature is that of a Debye spectrum with the same mean frequency, and can lie far from the usual one, which rests on the sound waves.", "The dispersion's lines are in the reciprocal axes of the conventional cell, and run from Γ up to the wave that doubles the primitive cell. A point with * is interpolated, which is least sure for the lowest branches, and can make a real mode imaginary. At ζ = 0 the longitudinal modes have their shift for that direction. On a superlattice under 10 Å across, a low mode with * can be off by half or more, as one was in our test of HfVGe.", "Wavevectors q are in the reciprocal axes of the conventional cell.", "The remaining notes are on the crystal's structure and ground state.", "The gap in r²SCAN+rVV10 is typically 20 to 30% too narrow, by our tests."], "structure": {"cell": {"a": 8.78, "b": 4.242, "c": 16.987}, "sites": [["Ba", "4c", 0.0808, 0.25, 0.2124], ["Ba", "4c", 0.2481, 0.25, 0.9553], ["Zn", "4c", 0.1358, 0.25, 0.6348], ["S", "4c", 0.1813, 0.25, 0.771], ["S", "4c", 0.3714, 0.25, 0.5714], ["S", "4c", 0.491, 0.25, 0.102]], "relaxed_in": "r²SCAN+rVV10", "starting_structure": "a calculated one from the Materials Project"}, "values": {"has_imaginary_modes": false, "highest_frequency_cm-1": 320, "optical_frequencies_at_gamma_cm-1": [41, 45, 45, 49, 64, 67, 67, 68, 68, 71, 75, 76, 83, 85, 86, 88, 89, 92, 96, 97, 99, 100, 105, 107, 109, 112, 113, 115, 117, 117, 122, 127, 133, 172, 177, 177, 178, 180, 180, 183, 184, 188, 189, 189, 190, 201, 203, 204, 211, 211, 215, 215, 215, 215, 225, 231, 234, 238, 247, 248, 257, 272, 274, 276, 298, 298, 299, 303, 319], "highest_longitudinal_frequency_at_gamma_cm-1": 320, "frequencies_at_zone_boundary_cm-1": {"q = (0, 0, 1/2)": [24, 24, 24, 24, 42, 42, 60, 60, 60, 60, 67, 67, 73, 73, 76, 76, 87, 87, 88, 88, 97, 97, 100, 100, 105, 105, 108, 108, 113, 113, 116, 116, 118, 118, 136, 136, 174, 174, 177, 177, 181, 181, 186, 186, 186, 186, 190, 190, 203, 203, 211, 211, 215, 215, 215, 215, 225, 225, 232, 232, 250, 250, 255, 255, 273, 273, 291, 291, 302, 302, 319, 319], "q = (1/2, 0, 1/2)": [44, 44, 45, 45, 47, 47, 55, 55, 69, 69, 74, 74, 74, 74, 76, 76, 77, 77, 88, 88, 96, 96, 99, 99, 99, 99, 105, 105, 114, 114, 119, 119, 124, 124, 127, 127, 176, 176, 177, 177, 181, 181, 183, 183, 187, 187, 188, 188, 201, 201, 209, 209, 212, 212, 215, 215, 228, 228, 238, 238, 249, 249, 250, 250, 281, 281, 292, 292, 305, 305, 309, 309], "q = (1/2, 0, 0)": [45, 45, 45, 45, 48, 48, 56, 56, 65, 65, 71, 71, 72, 72, 77, 77, 77, 77, 94, 94, 96, 96, 98, 98, 99, 99, 106, 106, 111, 111, 118, 118, 122, 122, 129, 129, 176, 176, 177, 177, 181, 181, 183, 183, 187, 187, 188, 188, 201, 201, 210, 210, 212, 212, 215, 215, 228, 228, 238, 238, 244, 244, 256, 256, 283, 283, 289, 289, 305, 305, 310, 310], "q = (0, 1/2, 1/2)": [63, 63, 66, 66, 67, 67, 74, 74, 76, 76, 81, 81, 82, 82, 84, 84, 91, 91, 98, 98, 99, 99, 114, 114, 119, 119, 124, 124, 130, 130, 134, 134, 140, 140, 147, 147, 170, 170, 174, 174, 188, 188, 193, 193, 195, 195, 202, 202, 205, 205, 209, 209, 213, 213, 217, 217, 229, 229, 242, 242, 244, 244, 252, 252, 266, 266, 278, 278, 292, 292, 292, 292], "q = (0, 1/2, 0)": [64, 64, 66, 66, 67, 67, 74, 74, 76, 76, 79, 79, 82, 82, 86, 86, 91, 91, 96, 96, 100, 100, 114, 114, 118, 118, 125, 125, 132, 132, 132, 132, 142, 142, 145, 145, 170, 170, 173, 173, 187, 187, 193, 193, 196, 196, 202, 202, 204, 204, 209, 209, 214, 214, 217, 217, 229, 229, 242, 242, 244, 244, 253, 253, 266, 266, 278, 278, 292, 292, 292, 292], "q = (1/2, 1/2, 1/2)": [66, 66, 66, 66, 71, 71, 71, 71, 79, 79, 79, 79, 84, 84, 84, 84, 95, 95, 95, 95, 104, 104, 104, 104, 121, 121, 121, 121, 134, 134, 134, 134, 142, 142, 142, 142, 171, 171, 171, 171, 194, 194, 194, 194, 197, 197, 197, 197, 208, 208, 208, 208, 215, 215, 215, 215, 236, 236, 236, 236, 241, 241, 241, 241, 271, 271, 271, 271, 295, 295, 295, 295], "q = (1/2, 1/2, 0)": [66, 66, 66, 66, 71, 71, 71, 71, 79, 79, 79, 79, 82, 82, 82, 82, 96, 96, 96, 96, 104, 104, 104, 104, 122, 122, 122, 122, 134, 134, 134, 134, 143, 143, 143, 143, 171, 171, 171, 171, 195, 195, 195, 195, 198, 198, 198, 198, 207, 207, 207, 207, 215, 215, 215, 215, 236, 236, 236, 236, 241, 241, 241, 241, 271, 271, 271, 271, 295, 295, 295, 295]}, "dispersion_cm-1": {"(ζ, 0, 0)": {"ζ = 0": [0, 0, 0, 41, 45, 45, 49, 64, 67, 67, 68, 68, 71, 75, 76, 83, 85, 86, 89, 89, 92, 96, 97, 99, 100, 105, 107, 109, 113, 114, 115, 117, 122, 127, 131, 133, 172, 177, 177, 178, 180, 181, 183, 184, 188, 189, 189, 190, 201, 204, 211, 211, 215, 215, 215, 215, 221, 231, 234, 238, 238, 247, 257, 265, 274, 276, 286, 298, 299, 303, 307, 319], "ζ = 1/4*": [24, 26, 37, 45, 47, 50, 51, 59, 61, 64, 67, 71, 73, 75, 76, 81, 84, 88, 88, 90, 97, 98, 99, 99, 100, 100, 102, 105, 112, 113, 118, 120, 122, 125, 130, 130, 174, 177, 177, 179, 180, 180, 183, 185, 187, 188, 189, 189, 201, 203, 211, 212, 212, 212, 215, 215, 225, 230, 236, 237, 242, 247, 255, 260, 279, 280, 287, 294, 303, 304, 307, 316], "ζ = 1/2": [45, 45, 45, 45, 48, 48, 56, 56, 65, 65, 71, 71, 72, 72, 77, 77, 77, 77, 94, 94, 96, 96, 98, 98, 99, 99, 106, 106, 111, 111, 118, 118, 122, 122, 129, 129, 176, 176, 177, 177, 181, 181, 183, 183, 187, 187, 188, 188, 201, 201, 210, 210, 212, 212, 215, 215, 228, 228, 238, 238, 244, 244, 256, 256, 283, 283, 289, 289, 305, 305, 310, 310]}, "(0, ζ, 0)": {"ζ = 0": [0, 0, 0, 41, 45, 45, 49, 64, 67, 67, 68, 68, 71, 75, 76, 83, 85, 86, 88, 89, 92, 96, 97, 99, 100, 105, 107, 109, 112, 113, 115, 117, 117, 122, 127, 133, 172, 177, 178, 180, 180, 183, 184, 188, 189, 189, 190, 201, 203, 204, 211, 211, 215, 215, 215, 215, 225, 231, 234, 238, 247, 248, 257, 272, 274, 276, 281, 298, 298, 299, 303, 319], "ζ = 1/4*": [48, 51, 55, 58, 62, 68, 70, 71, 72, 74, 75, 80, 80, 81, 86, 86, 86, 87, 92, 93, 94, 97, 103, 103, 113, 114, 114, 119, 121, 122, 122, 123, 125, 130, 132, 132, 167, 170, 173, 176, 188, 191, 194, 198, 199, 200, 200, 202, 206, 206, 210, 210, 214, 215, 222, 224, 225, 228, 231, 237, 241, 242, 247, 266, 270, 271, 274, 291, 292, 293, 298, 301], "ζ = 1/2": [64, 64, 66, 66, 67, 67, 74, 74, 76, 76, 79, 79, 82, 82, 86, 86, 91, 91, 96, 96, 100, 100, 114, 114, 118, 118, 125, 125, 132, 132, 132, 132, 142, 142, 145, 145, 170, 170, 173, 173, 187, 187, 193, 193, 196, 196, 202, 202, 204, 204, 209, 209, 214, 214, 217, 217, 229, 229, 242, 242, 244, 244, 253, 253, 266, 266, 278, 278, 292, 292, 292, 292]}, "(0, 0, ζ)": {"ζ = 0": [0, 0, 0, 41, 45, 45, 49, 64, 67, 67, 68, 68, 71, 75, 76, 83, 85, 86, 88, 89, 92, 96, 97, 99, 100, 106, 107, 109, 112, 113, 115, 117, 117, 122, 133, 139, 173, 177, 177, 178, 180, 180, 183, 184, 188, 189, 189, 190, 203, 204, 211, 211, 215, 215, 215, 215, 224, 225, 231, 238, 244, 248, 257, 258, 272, 274, 287, 298, 299, 303, 319, 320], "ζ = 1/4*": [12, 13, 22, 35, 35, 54, 54, 60, 63, 65, 67, 69, 70, 75, 76, 78, 85, 86, 88, 91, 97, 97, 98, 99, 100, 106, 107, 109, 111, 115, 116, 116, 117, 121, 134, 138, 173, 176, 177, 177, 181, 182, 183, 185, 187, 188, 189, 190, 203, 204, 211, 211, 215, 215, 215, 215, 224, 225, 231, 236, 247, 249, 256, 257, 272, 274, 288, 295, 301, 303, 319, 319], "ζ = 1/2": [24, 24, 24, 24, 42, 42, 60, 60, 60, 60, 67, 67, 73, 73, 76, 76, 87, 87, 88, 88, 97, 97, 100, 100, 105, 105, 108, 108, 113, 113, 116, 116, 118, 118, 136, 136, 174, 174, 177, 177, 181, 181, 186, 186, 186, 186, 190, 190, 203, 203, 211, 211, 215, 215, 215, 215, 225, 225, 232, 232, 250, 250, 255, 255, 273, 273, 291, 291, 302, 302, 319, 319]}}, "density_of_states": {"bin_width_cm-1": 20, "percent_of_modes": [0, 1, 4, 13, 12, 10, 9, 1, 6, 10, 12, 6, 6, 4, 5, 2]}, "mean_frequency_cm-1": 159, "mean_frequency_by_element_cm-1": {"Ba": 92, "Zn": 140, "S": 211}, "debye_temperature_of_the_mean_frequency_K": 306, "widest_gap_cm-1": 20, "branch_groups": [{"branches": 36, "range_cm-1": [0, 147], "kinetic_energy_percent": {"Ba": 63, "Zn": 25, "S": 12}}, {"branches": 36, "range_cm-1": [167, 320], "kinetic_energy_percent": {"S": 88}}], "zero_point_energy_meV_per_atom": 29.7, "vibrational_free_energy_meV_per_atom": {"50 K": 29, "100 K": 25, "200 K": 4, "298 K": -28, "600 K": -168, "1000 K": -413}, "vibrational_entropy_J_per_K_mol_atoms": {"50 K": 4.3, "100 K": 12.8, "200 K": 26.3, "298 K": 35.4, "600 K": 52.3, "1000 K": 64.9}, "isochoric_heat_capacity_J_per_K_mol_atoms": {"50 K": 8.2, "100 K": 16.3, "200 K": 22.0, "298 K": 23.5, "600 K": 24.6, "1000 K": 24.8}, "isochoric_specific_heat_at_298_K_J_per_g_K": 0.324, "mean_on_site_force_constant_N_per_m": {"Ba": 81, "Zn": 91, "S": 90}, "rms_displacement_along_one_axis_at_298_K_Å": {"Ba": 0.098, "Zn": 0.103, "S": 0.097}, "rms_displacement_along_one_axis_at_0_K_Å": {"Ba": 0.039, "Zn": 0.047, "S": 0.054}, "rms_displacement_by_axis_at_298_K_Å": {"Ba": {"a": 0.103, "b": 0.092, "c": 0.098}, "Zn": {"a": 0.099, "b": 0.11, "c": 0.098}, "S": {"a": 0.098, "b": 0.097, "c": 0.096}}}, "ground_state": {"method": "r²SCAN+rVV10", "program": "dft", "energy_above_hull_meV_per_atom": 0, "magnetic_order": "none"}, "notes_on_the_results": {"notes": ["The zone's boundary is listed only where a wave doubles the cell. The softest mode there has 64% of its kinetic energy on Ba, 21% on S and 15% on Zn, and moves the atoms mostly along b."]}, "run_times": {"this_property": ["r²SCAN+rVV10 single point, 99 runs: from 20 s (24 atoms, 48 k-points) to 72 s (48 atoms, 24 k-points) on 16 vCPUs (AMD EPYC), summing to 70 min.", "r²SCAN DFPT permittivity and Born charges with their ground state (24 atoms, 30 k-points, further k-points of its own for the field's response): 58 s on 16 vCPUs (AMD EPYC).", "phonopy, phonon spectrum and thermal properties from given force constants (24 atoms): 7 s on 4 vCPUs (Intel Xeon).", "phonopy, phonon density of states from given force constants (24 atoms): 2 s on 4 vCPUs (Intel Xeon).", "phonopy, phonon dispersion from given force constants (24 atoms): 2 s on 4 vCPUs (Intel Xeon).", "Together these used 19 vCPU-hours."]}}